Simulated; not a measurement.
{"material": "amorphous SiO₂/largely crystalline HfO₂ with an oxide layer of Ra", "family": "dipole layers between amorphous silica and largely crystalline hafnia", "design": {"dopant": "Ra", "codopant": null, "share": 50}, "added_cations_1e14_per_cm2": {"Ra": 7.26}, "method": "Learned potentials made this structure. NEP89 quenched the two films, and PET-MAD relaxed them, and then, with every mass set to 25 u, melted the middle of the stack at 5000 K, held it at 3200 K for 4.5 ps, cooled it to 1400 K in 9 ps and then to 100 K, and relaxed it. r²SCAN at 500 eV (PAW, Γ point, dipole correction) then relaxed it for up to 12 steps, towards 0.12 eV/Å. Atoms tagged 0 stayed where the potentials put them, and those tagged 2 moved as one body. The undoped stacks' and crystalline oxides' values were calculated beforehand in the DFT code, with the same PAW files. A threshold shift is the vacuum step of a blank, which is the same stack with a layer of HfO₂, less this stack's.", "check_against_measurements": "This method missed its check: for six elements, differences between mean shifts were 0.32 V off, where 0.25 was allowed and predicting no change gives 0.44. That supports a large change's direction, and not its size. The other quantities are unchecked. No measured shift was compared for Ra.", "limits": "There is no silicon channel, gate metal or fixed charge, and the layer was put at the interface by hand. The potentials have no explicit long-range electrostatics. PET-MAD's energies favour large dipoles more than r²SCAN's do, so it probably exaggerates differences between layers. The slab's free faces can set its gap. The melt's height is fixed by an assumed volume for each oxide, which the added thickness mostly repeats.", "note": "This is one small glass. Its step scatters from glass to glass by 0.6 to 1.2 V, depending on the layer, so only the mean of many is a prediction. A state's shares are as the DFT code divides it among the atoms, and another division would give other shares.", "zero_of_the_shifts": "The blank only adds HfO₂ to HfO₂, which should shift nothing, yet its vacuum step lies 0.26 ± 0.05 V from that of the stack with no layer, for an unknown cause. So the zero of these shifts is unsure by about that much, and those from the blank were mostly more negative than the measured ones.", "threshold_shift_of_all_cells_V": {"mean": -1.057, "standard_error": 0.083, "cells": 127, "mean_from_the_stack_with_no_layer": -0.793}, "r2SCAN": {"vacuum_step_hafnia_less_silica_eV": -0.661, "slab_gap_eV": 3.603, "highest_filled_state_shares": {"Si": 0.0, "O": 0.96, "Hf": 0.04, "Ra": 0.01}, "lowest_empty_state_shares": {"Si": 0.02, "O": 0.5, "Hf": 0.06, "Ra": 0.42}, "threshold_shift_V": -1.314, "largest_force_left_eV_per_angstrom": 0.116, "dopants": {"Ra": {"effective_coordination_number": 5.47, "oxygen_bond_angstrom": 2.755, "share_of_its_oxygens_on_Si": 0.4, "share_of_its_oxygens_on_Hf": 0.71}}, "Si_O_Si_bridges": 43, "oxygens_on_one_Si": 10, "O_O_bonds": 0}, "structure_from_the_learned_potentials": {"cell_angstrom": [10.5, 10.5, 30.0], "elements": "Si Si O O O Si O Si Si O O Si O O Si O O O O O O Si O O Si Si Si Si O O O Si O O O O Si O Si O O O O O Si O O O Si O O Si O Si O O Si O O O Si O Si O O O O O Si O Si O O O O Hf O Hf O Hf O O Hf O Hf Hf O O Hf O O O Hf O Hf O Hf O O O Hf O Hf O Hf Hf O Hf O O O O O O O O O O O O Hf O O O O Hf Hf O O Hf O O O Hf Hf Hf O Hf O O Hf O O O Ra O Ra Ra O Ra O Ra Ra O O O O Ra O Ra", "tags": "0110110001000111101101101011110110011101111111001001001110100000110001002121111122221222211212122111112211122121112121212212121212222122211122111111111111111111", "positions_angstrom": [[5.265, 9.789, 6.136], [7.512, 5.799, 9.151], [10.3, 6.422, 13.511], [4.364, 3.748, 6.54], [9.457, 7.643, 17.714], [10.183, 5.216, 14.582], [2.082, 4.79, 7.191], [4.171, 7.804, 8.149], [0.012, 1.104, 6.862], [2.162, 7.306, 12.621], [4.382, 6.175, 7.868], [0.307, 8.926, 5.871], [2.952, 1.602, 7.346], [7.801, 0.065, 14.813], [7.765, 0.884, 10.626], [8.401, 2.5, 15.066], [5.982, 3.38, 10.834], [5.263, 8.869, 7.513], [8.53, 5.249, 10.303], [9.171, 0.075, 10.682], [6.665, 4.502, 8.661], [0.666, 6.983, 12.236], [1.807, 2.968, 9.067], [0.81, 10.486, 5.974], [6.496, 2.906, 12.305], [8.231, 9.89, 6.108], [9.2, 8.99, 11.086], [5.104, 7.026, 10.664], [0.405, 5.453, 15.997], [1.666, 2.108, 12.596], [0.596, 0.721, 8.361], [7.627, 3.866, 14.702], [0.026, 3.848, 13.811], [3.448, 6.298, 5.5], [4.139, 8.991, 5.21], [7.95, 8.757, 12.104], [0.186, 2.678, 12.672], [7.711, 1.988, 9.43], [2.056, 1.378, 8.679], [0.038, 8.476, 11.846], [9.204, 8.153, 9.716], [10.244, 3.403, 11.23], [6.463, 6.832, 9.807], [7.474, 1.664, 12.016], [10.06, 4.732, 10.286], [6.766, 3.048, 18.483], [1.498, 8.148, 5.08], [10.365, 4.466, 8.667], [9.073, 1.046, 14.537], [6.758, 9.815, 5.449], [2.825, 8.132, 7.291], [6.481, 3.056, 9.315], [8.307, 6.558, 7.96], [2.994, 7.885, 5.683], [4.058, 7.908, 9.743], [2.8, 0.73, 9.906], [6.432, 9.37, 11.972], [8.932, 0.849, 6.499], [4.508, 5.793, 11.423], [9.318, 9.075, 5.182], [3.603, 5.219, 6.76], [0.397, 2.699, 6.752], [4.455, 2.186, 7.147], [5.073, 0.924, 6.31], [9.726, 1.421, 13.087], [7.387, 4.016, 13.094], [5.297, 2.321, 8.546], [10.45, 8.149, 7.289], [1.056, 3.74, 7.861], [0.508, 5.895, 10.982], [9.045, 8.014, 8.119], [8.076, 9.159, 7.541], [2.173, 5.753, 24.86], [1.646, 2.169, 20.603], [9.168, 5.753, 24.857], [9.616, 8.614, 19.478], [9.438, 3.554, 17.961], [4.077, 5.043, 20.6], [8.932, 1.693, 20.266], [8.359, 3.492, 19.585], [9.162, 2.944, 24.916], [2.167, 0.503, 24.866], [0.42, 1.795, 24.494], [0.424, 0.541, 22.911], [9.549, 5.676, 17.552], [9.175, 9.632, 23.397], [9.173, 0.504, 24.868], [0.419, 3.268, 23.108], [3.921, 7.043, 24.492], [3.517, 0.624, 18.965], [6.177, 3.96, 15.392], [5.67, 8.193, 24.92], [7.263, 6.122, 20.863], [5.666, 0.503, 24.853], [4.388, 2.869, 15.032], [7.428, 0.536, 22.91], [2.171, 4.381, 23.389], [9.088, 4.609, 21.182], [3.218, 4.258, 14.564], [2.179, 10.198, 21.254], [5.658, 10.235, 15.212], [7.781, 9.535, 19.2], [9.166, 4.378, 23.391], [7.406, 5.789, 22.91], [0.364, 6.079, 20.856], [3.475, 1.351, 20.873], [5.514, 6.713, 20.191], [5.664, 4.383, 23.393], [2.173, 2.945, 24.917], [0.95, 7.81, 20.162], [2.171, 8.195, 24.918], [3.974, 3.158, 19.878], [8.587, 5.129, 15.176], [10.313, 0.627, 15.501], [7.425, 8.514, 23.108], [9.267, 9.821, 21.3], [5.666, 5.751, 24.871], [0.257, 10.303, 18.972], [3.908, 0.534, 22.905], [7.837, 5.521, 18.916], [5.671, 9.624, 23.389], [5.663, 2.943, 24.917], [2.118, 4.96, 21.231], [3.922, 8.51, 23.1], [3.92, 0.843, 15.016], [3.916, 1.794, 24.486], [5.146, 1.903, 18.401], [3.918, 3.257, 23.092], [5.692, 10.11, 13.172], [7.42, 7.042, 24.494], [0.424, 8.514, 23.098], [0.425, 5.79, 22.905], [7.413, 3.263, 23.098], [0.318, 0.714, 20.792], [0.423, 7.047, 24.488], [2.172, 9.631, 23.391], [3.925, 5.786, 22.909], [7.234, 0.089, 20.8], [3.53, 5.665, 18.822], [5.75, 9.442, 21.346], [7.416, 1.797, 24.489], [9.176, 8.193, 24.92], [5.969, 4.476, 21.268], [9.005, 7.17, 20.788], [1.825, 3.566, 18.163], [5.158, 2.585, 13.114], [2.022, 10.156, 16.573], [2.631, 10.191, 12.135], [5.898, 0.687, 16.988], [8.529, 0.878, 17.469], [5.443, 8.099, 11.834], [4.15, 6.584, 13.987], [3.644, 8.49, 19.807], [0.349, 5.491, 18.947], [4.148, 3.022, 17.039], [6.54, 10.287, 10.605], [5.711, 1.317, 20.32], [5.623, 5.719, 17.436], [4.806, 8.604, 15.781], [3.204, 3.671, 11.226]]}, "structure_after_r2SCAN": {"cell_angstrom": [10.5, 10.5, 30.0], "elements": "Si Si O O O Si O Si Si O O Si O O Si O O O O O O Si O O Si Si Si Si O O O Si O O O O Si O Si O O O O O Si O O O Si O O Si O Si O O Si O O O Si O Si O O O O O Si O Si O O O O Hf O Hf O Hf O O Hf O Hf Hf O O Hf O O O Hf O Hf O Hf O O O Hf O Hf O Hf Hf O Hf O O O O O O O O O O O O Hf O O O O Hf Hf O O Hf O O O Hf Hf Hf O Hf O O Hf O O O Ra O Ra Ra O Ra O Ra Ra O O O O Ra O Ra", "tags": "0110110001000111101101101011110110011101111111001001001110100000110001002121111122221222211212122111112211122121112121212212121212222122211122111111111111111111", "positions_angstrom": [[5.265, 9.789, 6.136], [7.526, 5.795, 9.166], [10.443, 6.561, 13.48], [4.364, 3.748, 6.54], [9.832, 8.116, 17.903], [10.263, 5.405, 14.6], [2.082, 4.79, 7.191], [4.171, 7.804, 8.149], [0.012, 1.104, 6.862], [2.288, 7.428, 12.556], [4.382, 6.175, 7.868], [0.307, 8.926, 5.871], [2.952, 1.602, 7.346], [7.944, 0.259, 14.954], [7.823, 0.921, 10.607], [8.346, 2.753, 15.133], [6.001, 3.37, 10.833], [5.263, 8.869, 7.513], [8.571, 5.267, 10.298], [9.222, 0.107, 10.64], [6.665, 4.502, 8.661], [0.788, 7.086, 12.186], [1.818, 2.969, 9.061], [0.81, 10.486, 5.974], [6.609, 2.961, 12.293], [8.231, 9.89, 6.108], [9.272, 9.033, 11.068], [5.153, 7.076, 10.691], [0.426, 5.75, 16.037], [1.684, 2.12, 12.64], [0.596, 0.721, 8.361], [7.66, 4.132, 14.631], [0.179, 4.004, 13.896], [3.448, 6.298, 5.5], [4.139, 8.991, 5.21], [8.033, 8.78, 12.101], [0.262, 2.804, 12.761], [7.725, 1.997, 9.385], [2.056, 1.378, 8.679], [0.141, 8.565, 11.781], [9.223, 8.177, 9.705], [10.346, 3.518, 11.296], [6.494, 6.856, 9.805], [7.589, 1.735, 11.97], [10.122, 4.793, 10.304], [6.983, 3.576, 18.468], [1.498, 8.148, 5.08], [10.365, 4.466, 8.667], [9.129, 1.324, 14.657], [6.758, 9.815, 5.449], [2.825, 8.132, 7.291], [6.484, 3.054, 9.317], [8.307, 6.558, 7.96], [2.994, 7.885, 5.683], [4.078, 7.898, 9.74], [2.823, 0.717, 9.88], [6.524, 9.42, 12.025], [8.932, 0.849, 6.499], [4.631, 5.835, 11.485], [9.318, 9.075, 5.182], [3.603, 5.219, 6.76], [0.397, 2.699, 6.752], [4.455, 2.186, 7.147], [5.073, 0.924, 6.31], [9.707, 1.643, 13.181], [7.5, 4.121, 13.001], [5.297, 2.321, 8.546], [10.45, 8.149, 7.289], [1.056, 3.74, 7.861], [0.578, 5.989, 10.936], [9.045, 8.014, 8.119], [8.076, 9.159, 7.541], [2.467, 6.317, 25.025], [1.96, 2.666, 20.76], [9.462, 6.317, 25.021], [9.925, 9.101, 19.663], [9.729, 4.011, 18.253], [4.384, 5.5, 20.679], [9.166, 2.189, 20.448], [8.494, 3.958, 19.744], [9.456, 3.507, 25.081], [2.461, 1.066, 25.031], [0.714, 2.358, 24.659], [0.718, 1.105, 23.075], [9.846, 6.137, 17.761], [9.469, 10.196, 23.561], [9.467, 1.068, 25.032], [0.713, 3.831, 23.272], [4.215, 7.607, 24.657], [3.813, 1.086, 19.104], [6.198, 4.388, 15.267], [5.964, 8.756, 25.084], [7.555, 6.632, 20.999], [5.96, 1.066, 25.017], [4.54, 3.064, 15.05], [7.722, 1.099, 23.074], [2.465, 4.944, 23.553], [9.363, 5.104, 21.321], [3.33, 4.293, 14.327], [2.453, 10.715, 21.43], [5.87, 10.434, 15.338], [8.078, 9.981, 19.399], [9.46, 4.942, 23.555], [7.7, 6.353, 23.075], [0.653, 6.526, 20.993], [3.79, 1.818, 20.97], [5.808, 7.202, 20.353], [5.958, 4.946, 23.557], [2.467, 3.509, 25.082], [1.236, 8.273, 20.374], [2.465, 8.759, 25.083], [4.284, 3.613, 20.001], [8.646, 5.371, 15.03], [10.402, 1.039, 15.625], [7.719, 9.077, 23.272], [9.584, 10.338, 21.48], [5.96, 6.314, 25.035], [0.527, 10.813, 19.142], [4.202, 1.097, 23.07], [8.138, 6.015, 19.06], [5.965, 10.188, 23.554], [5.957, 3.507, 25.082], [2.443, 5.484, 21.386], [4.216, 9.073, 23.264], [4.11, 1.012, 15.141], [4.21, 2.357, 24.651], [5.403, 2.343, 18.414], [4.212, 3.821, 23.256], [5.858, 10.125, 13.282], [7.714, 7.606, 24.659], [0.718, 9.077, 23.262], [0.719, 6.354, 23.07], [7.707, 3.827, 23.262], [0.608, 1.239, 20.952], [0.717, 7.61, 24.653], [2.466, 10.195, 23.555], [4.219, 6.35, 23.073], [7.542, 0.607, 20.949], [3.847, 6.122, 18.926], [5.991, 10.043, 21.52], [7.71, 2.36, 24.653], [9.47, 8.757, 25.084], [6.302, 4.964, 21.406], [9.298, 7.667, 20.961], [2.107, 3.979, 18.338], [5.358, 2.594, 13.196], [2.078, 10.658, 16.751], [2.827, 10.209, 12.152], [6.114, 1.044, 17.069], [8.736, 1.347, 17.63], [5.474, 8.204, 11.819], [4.309, 6.702, 13.998], [3.896, 8.934, 20.01], [0.716, 6.006, 19.063], [4.304, 3.352, 17.048], [6.592, 10.334, 10.649], [6.106, 1.837, 20.331], [5.963, 6.239, 17.471], [5.259, 8.707, 15.928], [3.242, 3.704, 11.347]]}, "run_times": ["melt and quench of 2 cells with the learned potential PET-MAD, 64 runs (160 atoms): 1,939 to 7,159 s each on 4 vCPUs (AMD EPYC, Intel Xeon).", "r²SCAN relaxation, 127 runs (160 atoms): 325 to 2,593 s each on 16 vCPUs (AMD EPYC, Intel Xeon).", "HSE06 single point, 4 runs (160 atoms): 514 to 801 s each on 16 vCPUs (AMD EPYC, Intel Xeon)."]}